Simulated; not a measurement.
{"formula": "U2SbN2", "space_group": "I4/mmm", "property": "Mössbauer parameters", "of": {"nucleus": "121Sb"}, "method": {"name": "r²SCAN", "program": "dft", "known_error": "In our tests its isomer shifts missed 16 measured ones by 0.5 mm/s on average, and its quadrupole couplings missed 83 measured ones of various elements, three of them Sb's, by 10% in the median."}, "notes": ["The parameters are for atoms at rest. Velocities are for the γ ray of 37.13 keV. The coupling is eQVzz, for the ground level's tabulated quadrupole moment Q of −543 mb (Stone, IAEA, INDC(NDS)-0833, 2021).", "The hyperfine field rests on the calculated magnetic order, leaves out its orbital and dipolar parts, and isn't given as a value. At Sb in Pd₂MnSb it was 15% too large (Phys. Rev. C 13, OSTI 7362589).", "The isomer shift is against InSb, from the density at the nucleus by a straight line that is fitted to the measured shifts of 16 sites. In our tests that line put InSb itself at +0.47 mm/s, and not at zero. How well it ranks similar crystals hasn't been tested.", "Spin–orbit coupling is left out, which can move the gradients at and beside U and Sb. In our tests it moved some heavy elements' by next to nothing, and Bi's in Bi₂Se₃ by over half.", "The gradients are those of the magnetic state, whose order, uneven filling of the orbitals or slight distortion can give a site a gradient or an asymmetry that the structure's symmetry forbids.", "Where the asymmetry is near 1, the signs and Vzz's axis say little.", "The remaining notes are on the crystal's structure and ground state.", "A partly filled 5f shell has several states in r²SCAN, and a calculation can end in one that is up to 0.1 eV per atom above the lowest, with another gap and another ranking of the magnetic orders. In our tests, r²SCAN's volumes for metals with moments on uranium ran from 4% too small to 7% too large. In our tests against measurement, r²SCAN bound U₂N₃ too strongly, by 0.12 to 0.15 eV per atom, though it had UN's formation energy right.", "DFT can miss strong correlation in the 5f bands of uranium, so the real states at the Fermi level may be quite different.", "r²SCAN can give a metal moments that are too large, or that the real one lacks, and can choose the wrong order."], "caution": "The crystal's structure or ground state is in some doubt; see the notes after the results.", "values": {"sites": {"Sb": {"isomer_shift_mm_per_s": 0.65, "quadrupole_coupling_mm_per_s": 1.02, "Vzz_1e21_V_per_m2": -2.34, "asymmetry": 0.89, "Vzz_axis": "along c", "contact_hyperfine_field_T": null}}}, "structure": {"cell": {"a": 3.897, "c": 12.39}, "sites": [["U", "4e", 0, 0, 0.3419], ["Sb", "2a", 0, 0, 0], ["N", "4d", 0, 0.5, 0.25]], "relaxed_in": "r²SCAN", "starting_structure": "a measured one from the Crystallography Open Database"}, "ground_state": {"method": "r²SCAN", "program": "dft", "energy_above_hull_meV_per_atom": 0, "magnetic_order": "ferromagnetic"}, "notes_on_the_results": {"notes": ["At Sb the calculation gives a contact hyperfine field of −21.0 T, counted as positive along the crystal's net spin moment.", "By Löwdin's projections, Sb's valence shell holds 1.51 s and 3.54 p electrons, of which the p orbital along the axis of Vzz holds 1.17 electrons, and the two across it 1.18 each on average. These counts move charge from anions to cations, so they compare only between sites with like neighbours, and to about 0.03 electron. In our tests an imbalance of under 0.2 electron followed the gradient poorly. In a few test crystals an s electron was worth about −19 mm/s of shift, and a p electron +1.", "The remaining notes are on the crystal's structure and ground state.", "The ground state's moments on uranium are the spins alone, without the orbital moments that spin–orbit coupling brings. The real moments on uranium, and their order, may be quite different, and in many such metals they vanish.", "A distortion to a lower symmetry strains the crystal by up to 0.8%, which is averaged out in the structure that is given.", "Spin–orbit coupling takes the ground state's density of states at the Fermi level from 0.47 to 0.67 per eV per atom. So large a change may come from a sharp peak, and is then unreliable."]}, "run_times": {"this_property": ["r²SCAN single point with electric field gradients, 2 runs (5 atoms, spin-polarised): 46 s (2,048 k-points) and 74 s (3,969 k-points) on 16 vCPUs (AMD EPYC).", "r²SCAN single point (5 atoms, 972 k-points, spin-polarised): 77 s on 4 vCPUs (AMD EPYC).", "Together these used 37 vCPU-minutes."]}}